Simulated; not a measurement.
{"formula": "Sr3ScIrO6", "space_group": "R-3c", "property": "refractive index and optical absorption", "method": {"name": "r²SCAN by independent particles, moved to HSE06's gap, without excitons, local fields, phonons or spin–orbit coupling", "program": "dft", "known_error": "In our tests on 54 crystals with direct gaps over 1.2 eV, it missed the refractive index measured below the gap by 3% on average, while Abbe numbers were about a quarter too high, and absorption near the edge was often only half the measured."}, "notes": ["If p, d or f levels of Ir form a band edge, spin–orbit coupling mixes them, which can shrink the spread between polarisations.", "If this gap lies between the filled and the empty d levels of Ir, excitations within that shell can absorb light far below it.", "The onsets share the error of HSE06's gap. We have no test on such crystals, and in our tests on nine compounds of Pd, Pt or Ir without moments, none an oxide, fluoride or chloride, HSE06 missed the measured gap by 0.3 eV on average, either way.", "The remaining notes are on the crystal's structure and ground state.", "In our tests on compounds of Rh, Ir, Pd, Pt or Au with oxygen or a halogen, the gap in r²SCAN was typically 30 to 50% narrower than HSE06's, which may itself be too wide.", "With spin–orbit coupling a gap in r²SCAN is usually too narrow, so it needn't be nearer the real one than the gap without."], "caution": "Some of these results are doubtful; see the notes after them.", "structure": {"cell": {"a": 9.674, "c": 11.141}, "sites": [["Sr", "18e", 0.3692, 0, 0.25], ["Sc", "6a", 0, 0, 0.25], ["Ir", "6b", 0, 0, 0], ["O", "36f", 0.0198, 0.1731, 0.3799]], "relaxed_in": "r²SCAN", "starting_structure": "a guess, made by putting other elements into another crystal's structure, and relaxing or resizing it with learned potentials"}, "values": {"refractive_index_at_long_wavelengths": 2.08, "electronic_permittivity": 4.34, "refractive_index_at_589_nm": 2.14, "refractive_index_at_589_nm_by_polarisation": {"across c": 2.07, "along c": 2.27}, "birefringence_at_long_wavelengths": 0.172, "birefringence_at_589_nm": 0.205, "abbe_number": 26, "onset_of_direct_absorption_at_1_per_μm_eV": 3.92, "onset_above_band_gap_eV": 0.0, "onset_of_direct_absorption_at_10_per_μm_eV": 4.35, "direct_absorption_at_589_nm_per_μm": 0, "efficiency_of_an_ideal_solar_cell_0.5_μm_thick_by_direct_absorption_percent": 0.1}, "ground_state": {"method": "r²SCAN", "program": "dft", "energy_above_hull_meV_per_atom": 0, "magnetic_order": "none"}, "notes_on_the_results": {"notes": ["Every transition is moved up by 1.10 eV, which makes the least direct gap 3.92 eV, as in HSE06. That is also its band gap.", "The transition across r²SCAN's least direct gap, at Γ, is allowed: its Kane energy 2|p|²/m is 1.00 eV, as a mean over polarisations (0.00 across c and 3.0 along c).", "Some polarisation reaches 1 per μm at 3.92 eV, and at 4.21 eV all of them do, a spread of 0.29 eV. By axis, it is first reached at 4.21 eV across c and 3.92 eV along c.", "Up to 11 eV, the mean ε₂, smoothed, has peaks of 2.6 at 4.6 eV, 7.8 at 7.2 eV, 6.4 at 8.9 eV and 5.8 at 10.0 eV.", "Spin–orbit coupling, which is left out, narrows the least direct gap by 0.10 eV, and may move the onsets by as much."]}, "run_times": {"this_property": ["HSE06 single point with band energies (22 atoms, 32 k-points, bands at 1 k-point): 29 s on 16 vCPUs (AMD EPYC).", "r²SCAN single point with independent-particle optics, 2 runs (22 atoms, 54 k-points): 22 s (1 k-point for the optics, 85 empty bands) and 14 min (116 empty bands) on 4 vCPUs (AMD EPYC).", "Together these used 66 vCPU-minutes."]}}